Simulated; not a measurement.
{"formula": "BaMgPt2Si2", "space_group": "P-3m1", "property": "relaxed structure and formation energy", "method": {"name": "r²SCAN", "program": "our DFT code", "known_error": "On alloys and other crystals with few anions or none in our tests, it missed measured formation enthalpies by 0.05 eV per atom and volumes by 1.5% on average. Its competing phases and elements may have used any of our builds. Put on one zero, their energies agreed within 0.13 meV per atom in nine of ten, but about one magnetic run in fifty ended in another state."}, "notes": ["A learned potential took the relaxation's first steps, and DFT finished it. No distortion of lower symmetry was looked for, except any that an order of spins or orbitals brings, so the crystal may be unstable against one.", "The values with spin–orbit coupling rest on a further run, with no atom moved. All the others leave it out. In our tests on six compounds, our DFT code and VASP differed by 0.01 eV per atom on average in the coupling's effect on the formation energy.", "The hull is built from a list of measured and predicted phases of these elements, in the same method. Most of those were relaxed by a learned potential and then loosely by DFT, which in a few left the potential's cell as it was.", "In our tests the cohesive energies of 22 transition metals missed by 0.4 eV per atom on average, and a compound carries its elements' errors in proportion.", "The states at the Fermi level are averaged over about 0.1 eV.", "The formation energy is relative to bcc Ba, hcp Mg, fcc Pt and diamond Si.", "Our list of phases has no other structure of this formula, so none was compared."], "values": {"formation_energy_eV_per_atom": -0.874, "energy_above_hull_meV_per_atom": 53, "cohesive_energy_eV_per_atom": 4.95, "band_gap_eV": 0.0, "states_at_fermi_level_per_eV_per_atom": 0.41, "unenhanced_sommerfeld_coefficient_mJ_per_K2_per_mol_of_atoms": 0.97, "density_g_per_cm3": 8.22, "volume_Å3_per_atom": 20.47, "magnetic_order": "none", "formation_energy_with_spin_orbit_eV_per_atom": -0.856, "band_gap_with_spin_orbit_eV": 0.0, "states_at_fermi_level_with_spin_orbit_per_eV_per_atom": 0.43, "dimensions_of_bonding": 3, "is_polar": false, "nearest_neighbours_Å": {"Pt–Si": 2.47, "Mg–Pt": 2.79, "Ba–Si": 3.51}, "neighbours": {"Ba": "6 Si at 3.51 Å, 6 Pt at 3.57 Å, 2 Mg at 3.88 Å and 6 Ba at 4.28 Å", "Mg": "6 Pt at 2.79 Å and 6 Si at 2.83 Å", "Pt": "4 Si (3 at 2.47 and 1 at 2.68 Å), 3 Mg at 2.79 Å and 3 Ba at 3.57 Å", "Si": "4 Pt (3 at 2.47 and 1 at 2.68 Å), 3 Mg at 2.83 Å and 3 Ba at 3.51 Å"}, "shortest_distances_of_other_pairs_Å": {"Pt–Pt": 3.59, "Si–Si": 3.7}, "lowest_mixture_of_other_formulas": [{"formula": "Mg4Pt4Si3", "space_group": "C2/c", "share_of_atoms": 0.458, "formation_energy_eV_per_atom": -0.844, "structure_is_by_analogy": true}, {"formula": "BaPtSi", "space_group": "P2_13", "share_of_atoms": 0.375, "formation_energy_eV_per_atom": -1.078, "structure_is_from": "the Materials Project"}, {"formula": "BaPt2Si2", "space_group": "C2/c", "share_of_atoms": 0.104, "formation_energy_eV_per_atom": -1.036, "structure_is_by_analogy": true}, {"formula": "BaSi2", "space_group": "Pnma", "share_of_atoms": 0.062, "formation_energy_eV_per_atom": -0.456, "structure_is_from": "the Materials Project"}], "energy_above_that_mixture_meV_per_atom": 53}, "structure": {"cell": {"a": 4.277, "c": 7.752}, "sites": [["Ba", "1a", 0, 0, 0], ["Mg", "1b", 0, 0, 0.5], ["Pt", "2d", "1/3", "2/3", 0.3322], ["Si", "2d", "1/3", "2/3", 0.6781]], "relaxed_in": "r²SCAN", "before_relaxation": {"source": "a calculated one from the Alexandria database", "space_group": "P-3m1", "cell": {"a": 4.317, "c": 7.721}, "sites": [["Ba", "1a", 0, 0, 0], ["Mg", "1b", 0, 0, 0.5], ["Pt", "2d", "1/3", "2/3", 0.3316], ["Si", "2d", "1/3", "2/3", 0.6783]]}}, "notes_on_the_results": {"notes": ["No lower state came from starting with parallel or opposed spins."]}, "run_times": {"relaxation_and_ground_state": ["The learned potential PET-MAD, first guess at the structure, which DFT may not use (6 atoms): 11 s on 4 vCPUs (AMD EPYC).", "Our DFT code, r²SCAN single point, 11 runs: from 7 s (6 atoms, 81 k-points, spin-polarised) to 18 s (12 atoms, 192 k-points, spin-polarised, light settings) on 4 vCPUs (AMD EPYC), summing to 2.0 min.", "Our DFT code, r²SCAN single point, 2 runs (12 atoms, 256 k-points, spin-polarised, light settings): 11 to 15 s each on 16 vCPUs (AMD EPYC).", "Our DFT code, r²SCAN relaxation (6 atoms, 375 k-points, 5 steps): 17 s on 4 vCPUs (AMD EPYC).", "Our DFT code, r²SCAN relaxation (6 atoms, 972 k-points, 5 steps): 10 s on 16 vCPUs (AMD EPYC).", "Our DFT code, r²SCAN single point with band energies (6 atoms, 405 k-points, bands at 202 k-points): 14 s on 4 vCPUs (AMD EPYC).", "Our DFT code, r²SCAN single point with density of states (6 atoms, 196 k-points, 1,568-point k-mesh for the density of states): 11 s on 4 vCPUs (AMD EPYC).", "Our DFT code, r²SCAN+SOC single point with density of states (6 atoms, 196 k-points, 1,568-point k-mesh for the density of states): 21 s on 16 vCPUs (AMD EPYC).", "Together these used 27 vCPU-minutes."]}}